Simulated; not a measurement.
{"formula": "LaCuAl6", "space_group": "P4/mmm", "property": "Bader charges", "method": {"name": "r²SCAN, with Bader's analysis of the density", "program": "our DFT code", "known_error": "In our tests on over 100 crystals, our DFT code's and VASP's mean charges of an element differed by 0.01 e in the median, and by about 0.3 e at most, in perchlorates, where our DFT code's match a calculation with all the electrons."}, "notes": ["Sites are numbered by element in the order of the structure's list, and are given only where an element's atoms differ by 0.05 e or more.", "A Bader charge is not an oxidation state: in a salt it's usually smaller, and in an alloy it also counts how the atoms share the space.", "Our own script averages the atoms' charges, and gives any maximum of the density on a bond between two like atoms of a non-metal or metalloid to those atoms.", "Electrons between the atoms, as in an electride, count as an atom's unless the density has a maximum there."], "values": {"mean_charges_e": {"La": 1.34, "Cu": -2.2, "Al": 0.24}, "charges_of_unlike_sites_e": {"Al1": -0.52, "Al2": 0.62}, "mean_basin_volumes_Å3": {"La": 23.4, "Cu": 24.6, "Al": 17.0}, "electrons_outside_the_atoms_per_formula_unit": 0.6}, "structure": {"cell": {"a": 4.337, "c": 8.164}, "sites": [["La", "1a", 0, 0, 0], ["Cu", "1b", 0, 0, 0.5], ["Al", "2h", 0.5, 0.5, 0.1539], ["Al", "4i", 0, 0.5, 0.3365]], "relaxed_in": "r²SCAN", "starting_structure": "a calculated one from the Alexandria database"}, "ground_state": {"method": "r²SCAN", "program": "our DFT code", "energy_above_hull_meV_per_atom": 10, "magnetic_order": "none"}, "notes_on_the_results": {"notes": ["The density has maxima away from the nuclei, whose 0.60 electrons per formula unit belong to no atom.", "The basins leave out 2% of the cell, where the density is under 0.001 electrons per bohr³ or belongs to no atom."]}, "run_times": {"this_property": ["Our DFT code, r²SCAN single point with Bader charges (8 atoms, 576 k-points): 25 s on 4 vCPUs (AMD EPYC)."]}}